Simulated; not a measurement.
{"formula": "C10H10HgI2N4", "space_group": "P-1", "property": "electric field gradients and quadrupole couplings", "method": {"name": "r²SCAN+rVV10", "program": "dft", "known_error": "These runs use's own PAW data, which differ from the ground state's."}, "notes": ["The gradients are for atoms at rest. Vzz is the tensor's principal value of largest size. A coupling is the size of eQVzz/h, for the isotope's tabulated quadrupole moment Q (Stone, IAEA, INDC(NDS)-0833, 2021). A site's number counts its element's sites in the structure's order.", "Spin–orbit coupling is left out, which can move the gradients at and beside Hg and I. In our tests it moved some heavy elements' by next to nothing, and Bi's in Bi₂Se₃ by over half.", "We haven't compared a gradient at Hg with measurement, so the known error doesn't cover it.", "Our tests had no ²H, and no ¹⁴N in a molecule. Where water or a CH₃, NH₃ or NH₄ group turns, a measured coupling is an average, and can be far smaller.", "The remaining notes are on the crystal's structure and ground state.", "With spin–orbit coupling a gap in r²SCAN+rVV10 is usually too narrow, so it needn't be nearer the real one than the gap without."], "caution": "Some of these results are doubtful; see the notes after them.", "values": {"sites": {"Hg": {"Vzz_1e21_V_per_m2": -22.2, "asymmetry": 0.98, "isotope": "201Hg", "quadrupole_coupling_size_MHz": 207, "highest_NQR_line_MHz": 119}, "C1": {"Vzz_1e21_V_per_m2": 3.57, "asymmetry": 0.1}, "C2": {"Vzz_1e21_V_per_m2": 3.37, "asymmetry": 0.08}, "C3": {"Vzz_1e21_V_per_m2": 3.4, "asymmetry": 0.01}, "C4": {"Vzz_1e21_V_per_m2": 3.47, "asymmetry": 0.2}, "C5": {"Vzz_1e21_V_per_m2": 3.43, "asymmetry": 0.17}, "C6": {"Vzz_1e21_V_per_m2": -2.69, "asymmetry": 0.55}, "C7": {"Vzz_1e21_V_per_m2": -0.7, "asymmetry": 0.96}, "C8": {"Vzz_1e21_V_per_m2": 4.11, "asymmetry": 0.07}, "C9": {"Vzz_1e21_V_per_m2": -2.57, "asymmetry": 0.56}, "C10": {"Vzz_1e21_V_per_m2": -2.62, "asymmetry": 0.04}, "N1": {"Vzz_1e21_V_per_m2": -9.69, "asymmetry": 0.22, "isotope": "14N", "quadrupole_coupling_size_MHz": 4.79, "highest_NQR_line_MHz": 3.86}, "N2": {"Vzz_1e21_V_per_m2": -10.3, "asymmetry": 0.17, "isotope": "14N", "quadrupole_coupling_size_MHz": 5.11, "highest_NQR_line_MHz": 4.05}, "N3": {"Vzz_1e21_V_per_m2": -4.48, "asymmetry": 0.51, "isotope": "14N", "quadrupole_coupling_size_MHz": 2.22, "highest_NQR_line_MHz": 1.94}, "N4": {"Vzz_1e21_V_per_m2": -3.96, "asymmetry": 0.17, "isotope": "14N", "quadrupole_coupling_size_MHz": 1.96, "highest_NQR_line_MHz": 1.55}, "H1": {"Vzz_1e21_V_per_m2": 2.79, "asymmetry": 0.06, "isotope": "2H", "quadrupole_coupling_size_MHz": 0.192, "highest_NQR_line_MHz": 0.147}, "H2": {"Vzz_1e21_V_per_m2": 2.73, "asymmetry": 0.07, "isotope": "2H", "quadrupole_coupling_size_MHz": 0.189, "highest_NQR_line_MHz": 0.145}, "H3": {"Vzz_1e21_V_per_m2": 2.72, "asymmetry": 0.06, "isotope": "2H", "quadrupole_coupling_size_MHz": 0.188, "highest_NQR_line_MHz": 0.144}, "H4": {"Vzz_1e21_V_per_m2": 2.69, "asymmetry": 0.04, "isotope": "2H", "quadrupole_coupling_size_MHz": 0.186, "highest_NQR_line_MHz": 0.141}, "H5": {"Vzz_1e21_V_per_m2": 2.69, "asymmetry": 0.06, "isotope": "2H", "quadrupole_coupling_size_MHz": 0.186, "highest_NQR_line_MHz": 0.142}, "H6": {"Vzz_1e21_V_per_m2": 2.62, "asymmetry": 0.08, "isotope": "2H", "quadrupole_coupling_size_MHz": 0.181, "highest_NQR_line_MHz": 0.14}, "H7": {"Vzz_1e21_V_per_m2": 2.72, "asymmetry": 0.08, "isotope": "2H", "quadrupole_coupling_size_MHz": 0.188, "highest_NQR_line_MHz": 0.145}, "H8": {"Vzz_1e21_V_per_m2": 2.65, "asymmetry": 0.09, "isotope": "2H", "quadrupole_coupling_size_MHz": 0.183, "highest_NQR_line_MHz": 0.141}, "H9": {"Vzz_1e21_V_per_m2": 2.79, "asymmetry": 0.1, "isotope": "2H", "quadrupole_coupling_size_MHz": 0.193, "highest_NQR_line_MHz": 0.149}, "H10": {"Vzz_1e21_V_per_m2": 2.63, "asymmetry": 0.08, "isotope": "2H", "quadrupole_coupling_size_MHz": 0.182, "highest_NQR_line_MHz": 0.14}, "I1": {"Vzz_1e21_V_per_m2": -34.1, "asymmetry": 0.99, "isotope": "127I", "quadrupole_coupling_size_MHz": 567, "highest_NQR_line_MHz": 150}, "I2": {"Vzz_1e21_V_per_m2": 64.4, "asymmetry": 0.05, "isotope": "127I", "quadrupole_coupling_size_MHz": 1072, "highest_NQR_line_MHz": 321}}}, "structure": {"cell": {"a": 7.247, "b": 10.312, "c": 10.6, "alpha": 115.02, "beta": 92.2, "gamma": 100.92}, "sites": [["Hg", "2i", 0.2035, 0.1786, 0.1077], ["C", "2i", 0.0956, 0.8219, 0.4599], ["C", "2i", 0.1069, 0.8225, 0.3289], ["C", "2i", 0.12, 0.7003, 0.4789], ["C", "2i", 0.1421, 0.7023, 0.2168], ["C", "2i", 0.1553, 0.5789, 0.367], ["C", "2i", 0.1677, 0.5801, 0.236], ["C", "2i", 0.2995, 0.3483, 0.9207], ["C", "2i", 0.3497, 0.4632, 0.7543], ["C", "2i", 0.3649, 0.1375, 0.8011], ["C", "2i", 0.3903, 0.2145, 0.7212], ["N", "2i", 0.2122, 0.4565, 0.1306], ["N", "2i", 0.2521, 0.4687, 0.0201], ["N", "2i", 0.309, 0.2217, 0.924], ["N", "2i", 0.3494, 0.3469, 0.7976], ["H", "2i", 0.0683, 0.9164, 0.5477], ["H", "2i", 0.0907, 0.9178, 0.3141], ["H", "2i", 0.113, 0.7012, 0.5812], ["H", "2i", 0.153, 0.7024, 0.1153], ["H", "2i", 0.1776, 0.4837, 0.3798], ["H", "2i", 0.2179, 0.439, 0.6873], ["H", "2i", 0.3862, 0.0291, 0.7769], ["H", "2i", 0.4684, 0.4701, 0.6959], ["H", "2i", 0.4345, 0.1859, 0.6186], ["H", "2i", 0.3627, 0.5665, 0.8472], ["I", "2i", 0.1943, 0.8513, 0.9285], ["I", "2i", 0.3864, 0.2349, 0.3574]], "relaxed_in": "r²SCAN+rVV10", "starting_structure": "a measured one from the Crystallography Open Database"}, "ground_state": {"method": "r²SCAN+rVV10", "program": "dft", "energy_above_hull_meV_per_atom": 260, "magnetic_order": "none"}, "notes_on_the_results": {"notes": ["Where the asymmetry is near 1, Vzz's sign and axis say little.", "The remaining notes are on the crystal's structure and ground state.", "Its volume ends 6% smaller than in the measured structure from which it began. The calculation leaves out thermal and zero-point expansion.", "In our tests on crystals of molecules, so narrow a gap in r²SCAN+rVV10 was typically 25 to 40% narrower than HSE06's, which may itself be too narrow."]}, "run_times": {"this_property": ["r²SCAN+rVV10 single point with electric field gradients (54 atoms, 60 k-points): 68 s on 4 vCPUs (Intel Xeon)."]}}